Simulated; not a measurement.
{"formula": "BaScCr2O8", "space_group": "P-3m1", "property": "orbital make-up of the electronic states", "method": {"name": "r²SCAN+U (U = 1 eV on Cr), with Löwdin's projections of the states", "program": "our DFT code", "known_error": "In our tests on eleven compounds of Cr to Ni, VASP's U, which acts on other orbitals than our DFT code's, gave the d states 1 to 9 points more of the valence edge, in one made the lowest empty state another band's, and moved the d states' centre up by up to 0.4 eV and the anion's p down by up to 0.6 in the five where those were compared, while another choice of orbitals often changes a share by 10 to 60% of itself."}, "notes": ["Our DFT code projects the states on free atoms' orbitals, made orthogonal by Löwdin's method, and our own script averages over energy, so counts and shares are approximate.", "A shell's centre is the mean energy of the middle 80% of its filled states, over all its element's atoms, and its marks are the means around their 10% and 90% points. Its count includes its share of the bonds, so a formally empty shell has one too.", "What a shell has below the lowest energy that is counted, as in the 2s bands of N, O and F, is left out, so its count can be short.", "Energies are from the Fermi level, and states are counted down to −12 eV, or −17 for Ba 5p. A shell may have gaps between its marks, so its centre is a mean and needn't be a level. Weight in a distant band can pull a mark far out, and the centre too.", "The U lowers the filled states of the shell that it acts on and raises the empty ones, so these figures depend on its size.", "Densities of states are of both spins, and are converged to about 5%, except beside narrow peaks and in dips. Those at the Fermi level are averaged over about 0.1 eV, so beside a steep edge they take in its tail.", "The rest of the states lies in shells that aren't named, such as most elements' outer s, or in no orbital, as between the atoms. Most metals' empty p shells aren't projected on, so their neighbours' counts and shares take in part of that weight.", "The empty d shell of Ba is projected on for the shares, and not for the counts.", "The d shells of Ba and Sc are wide enough to take in part of the neighbours' states, so their weight in the filled states and at the Fermi level can be too high.", "These states are calculated without spin–orbit coupling, which would split Ba 5p.", "The remaining notes are on the crystal's structure and ground state.", "r²SCAN+U can choose the wrong magnetic order, or give one to a crystal that really has none."], "caution": "The crystal's structure or ground state is in some doubt; see the notes after the results.", "structure": {"cell": {"a": 5.515, "c": 7.306}, "sites": [["Ba", "1a", 0, 0, 0], ["Sc", "1b", 0, 0, 0.5], ["Cr", "2d", "1/3", "2/3", 0.2452], ["O", "2d", "1/3", "2/3", 0.0222], ["O", "6i", 0.1674, 0.8326, 0.3179]], "relaxed_in": "r²SCAN+U (U = 1 eV on Cr)", "starting_structure": "a calculated one from the Alexandria database"}, "values": {"filled_shells": {"Ba 5p": {"electrons_per_atom": 5.9, "centre_eV": -12.69, "lower_mark_eV": -12.8, "upper_mark_eV": -12.1}, "Sc 3d": {"electrons_per_atom": 1.1, "centre_eV": -5.23, "lower_mark_eV": -6.5, "upper_mark_eV": -2.5}, "Cr 3d": {"electrons_per_atom": 3.9, "centre_eV": -5.84, "lower_mark_eV": -6.5, "upper_mark_eV": -3.4}, "O 2p": {"electrons_per_atom": 4.8, "centre_eV": -4.52, "lower_mark_eV": -6.3, "upper_mark_eV": -2.9}}, "states_at_the_fermi_level_per_eV_per_atom": 0.41, "mean_states_per_eV_per_atom_in_ranges_from_the_fermi_level": {"−1.5 to 0 eV": 0.055, "−0.3 to 0 eV": 0.27, "0 to 0.3 eV": 0.29, "0 to 1.5 eV": 0.34}, "shares_at_the_fermi_level_percent": {"Cr 3d": 49, "O 2p": 39, "Sc 3d": 5, "Ba 5d": 1, "the rest": 5}, "states_at_the_fermi_level_per_eV_per_atom_of_its_element": {"Ba 5d": 0.039, "Sc 3d": 0.27, "Cr 3d": 1.21, "O 2p": 0.24}}, "ground_state": {"method": "r²SCAN+U", "program": "our DFT code", "energy_above_hull_meV_per_atom": 70, "magnetic_order": "ferromagnetic", "kind_of_order_is_decided_in_this_method": false}, "notes_on_the_results": {"notes": ["Within 1.5 eV of the Fermi level the density of states, per eV and atom and averaged over about 0.1 eV, is highest (0.51) at +1.45 eV. Unaveraged, it is under 0.002, as in a gap or a very light band, from about −2.37 to −0.32 eV.", "The remaining notes are on the crystal's structure and ground state.", "The magnetic order is undecided, since the lowest states are too close to rank with confidence.", "In its magnetic order, a distortion shifts atoms by up to 0.04 Å, which is averaged out in the structure that is given.", "The electrons with a U may settle in several states, and this is the lowest that a search found in this cell.", "The ground state's Fermi level lies about 0.3 eV above a gap of about 2.1 eV, with 1 electron between them for every 12 atoms.", "The crystal comes out as a metal with its U, which suits insulators: a U favours moments, and an order of charges or orbitals that would open a gap can be missed."]}, "run_times": {"this_property": ["Our DFT code, r²SCAN+U single point with density of states, 2 runs (12 atoms, 320 k-points, 1,764-point k-mesh for the density of states, spin-polarised): 2.5 to 2.6 min each on 16 vCPUs (AMD EPYC).", "Of these, the runs added for the analysis of the shells (methods run: r²SCAN+U) used 41 vCPU-minutes.", "Of these, the runs added for the analysis of the Fermi level (methods run: r²SCAN+U) used 39 vCPU-minutes.", "A calculation may also rest on runs that weren't added for it."]}}